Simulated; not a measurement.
{"formula": "ZnWO3F2", "space_group": "Cmcm", "property": "phonon spectrum", "method": {"name": "harmonic phonons by finite displacements in r²SCAN", "program": "Our DFT code for the forces and phonopy 4.13 for the interpolation, with our own scripts for the force constants and sums", "known_error": "In our tests of r²SCAN, 11 of 136 crystals with a measured structure had an imaginary mode, and in 7 crystals whose lowest mode was at 20i to 73i cm⁻¹, VASP's lay within 9 cm⁻¹ of it."}, "notes": ["The force constants are from frozen waves at 6 distinct wavevectors, on a superlattice that is at least 7 Å across.", "The LO–TO splitting is from Born charges and ε∞ found by perturbation theory in our DFT code with r²SCAN.", "The optical frequencies at Γ are without the shift of the longitudinal modes.", "The zone's boundary is listed only where a wave doubles the cell.", "The dispersion's lines are in the reciprocal axes of the conventional cell, and run from Γ up to the wave that doubles the primitive cell. A point with * is interpolated, which is least sure for the lowest branches, and can make a real mode imaginary. At ζ = 0 the longitudinal modes have their shift for that direction. On a superlattice under 10 Å across, a low mode with * can be off by half or more, as one was in our test of HfVGe.", "A negative frequency is an imaginary one.", "Wavevectors q are in the reciprocal axes of the conventional cell. After ≡ comes the shortest equivalent one.", "The values leave out spin–orbit coupling.", "The remaining notes are on the crystal's structure and ground state.", "In a wide-gap oxide of Ti, V, Nb, Ta, Mo or W, the gap in r²SCAN is typically 0 to 15% below the measured edge of absorption, by our tests."], "caution": "Some of these results are doubtful; see the notes after them.", "structure": {"cell": {"a": 3.655, "b": 10.042, "c": 9.627}, "sites": [["Zn", "4a", 0, 0, 0], ["W", "4c", 0, 0.2686, 0.25], ["O", "4c", 0, 0.8136, 0.25], ["O", "8f", 0, 0.157, 0.11], ["F", "8f", 0, 0.4296, 0.1095]], "relaxed_in": "r²SCAN", "starting_structure": "a calculated one from the Open Quantum Materials Database"}, "values": {"has_imaginary_modes": true, "most_imaginary_frequency_cm-1": -32, "most_imaginary_at": "q = (1/2, 1/2, 0)", "highest_frequency_cm-1": 1058, "optical_frequencies_at_gamma_cm-1": [32, 36, 51, 56, 94, 114, 118, 139, 152, 187, 194, 208, 218, 233, 235, 237, 243, 273, 273, 284, 291, 298, 320, 329, 340, 366, 372, 388, 389, 398, 424, 458, 460, 662, 663, 920, 985, 988, 1016], "highest_longitudinal_frequency_at_gamma_cm-1": 1058, "frequencies_at_zone_boundary_cm-1": {"q = (1/2, 1/2, 0)": [-32, 40, 53, 53, 80, 82, 85, 86, 100, 130, 145, 158, 160, 172, 215, 229, 233, 243, 246, 253, 258, 278, 303, 343, 346, 350, 357, 364, 378, 385, 402, 403, 444, 447, 449, 455, 878, 886, 921, 922, 1037, 1047], "q = (1/2, 1/2, 1/2)": [-16, -16, 55, 55, 88, 88, 101, 101, 111, 111, 139, 139, 168, 168, 226, 226, 235, 235, 246, 246, 270, 270, 324, 324, 344, 344, 368, 368, 376, 376, 406, 406, 448, 448, 449, 449, 882, 882, 922, 922, 1042, 1042], "q = (1, 0, 0) ≡ (0, 1, 0)": [27, 32, 55, 55, 72, 75, 85, 93, 139, 145, 146, 176, 188, 199, 200, 208, 226, 228, 236, 239, 264, 266, 273, 289, 289, 312, 329, 352, 354, 391, 404, 424, 425, 431, 436, 517, 662, 663, 931, 936, 1012, 1043], "q = (1, 0, 1/2) ≡ (0, 1, 1/2)": [29, 29, 67, 67, 78, 78, 102, 102, 114, 114, 158, 158, 196, 196, 208, 208, 224, 224, 233, 233, 279, 279, 280, 280, 303, 303, 319, 319, 379, 379, 408, 408, 425, 425, 494, 494, 663, 663, 934, 934, 1029, 1029], "q = (0, 0, 1/2)": [30, 30, 43, 43, 57, 57, 64, 64, 125, 125, 145, 145, 194, 194, 225, 225, 246, 246, 247, 247, 265, 265, 305, 305, 312, 312, 345, 345, 368, 368, 387, 387, 415, 415, 459, 459, 662, 662, 986, 986, 1014, 1014]}, "dispersion_cm-1": {"(ζ, 0, 0)": {"ζ = 0": [0, 0, 0, 32, 51, 55, 56, 94, 114, 118, 139, 152, 194, 208, 218, 233, 235, 237, 243, 273, 273, 284, 291, 298, 319, 329, 340, 348, 366, 372, 388, 389, 398, 424, 458, 460, 663, 920, 924, 985, 988, 1016], "ζ = 1/2*": [-31, 45, 53, 64, 74, 86, 94, 97, 114, 128, 129, 135, 164, 171, 203, 224, 234, 248, 251, 257, 261, 297, 300, 330, 343, 355, 359, 362, 371, 391, 397, 405, 445, 446, 448, 455, 880, 885, 921, 922, 1037, 1047], "ζ = 1": [27, 32, 55, 55, 72, 75, 85, 93, 139, 145, 146, 176, 188, 199, 200, 208, 226, 228, 236, 239, 264, 266, 273, 289, 289, 312, 329, 352, 354, 391, 404, 424, 425, 431, 436, 517, 662, 663, 931, 936, 1012, 1043]}, "(0, ζ, 0)": {"ζ = 0": [0, 0, 0, 32, 36, 51, 56, 94, 114, 118, 152, 163, 187, 194, 208, 218, 233, 235, 237, 243, 273, 273, 284, 291, 320, 321, 329, 340, 372, 386, 388, 398, 419, 458, 460, 483, 662, 663, 920, 985, 988, 1058], "ζ = 1/2*": [27, 32, 42, 52, 67, 69, 73, 93, 114, 126, 144, 158, 196, 200, 211, 217, 225, 228, 236, 248, 259, 279, 286, 292, 297, 303, 310, 362, 373, 392, 393, 409, 421, 442, 448, 504, 662, 663, 921, 965, 999, 1051], "ζ = 1": [27, 32, 55, 55, 72, 75, 85, 93, 139, 145, 146, 176, 188, 199, 200, 208, 226, 228, 236, 239, 264, 266, 273, 289, 289, 312, 329, 352, 354, 391, 404, 424, 425, 431, 436, 517, 662, 663, 931, 936, 1012, 1043]}, "(0, 0, ζ)": {"ζ = 0": [0, 0, 0, 32, 36, 51, 56, 102, 118, 139, 143, 152, 187, 208, 218, 233, 235, 237, 243, 246, 273, 284, 291, 298, 308, 320, 340, 351, 366, 372, 388, 389, 404, 424, 458, 460, 662, 663, 985, 988, 1011, 1016], "ζ = 1/4*": [19, 32, 32, 36, 37, 52, 57, 89, 122, 134, 142, 149, 189, 202, 220, 230, 239, 243, 244, 246, 270, 272, 300, 302, 307, 318, 341, 349, 367, 371, 387, 389, 408, 421, 458, 460, 662, 663, 985, 987, 1012, 1015], "ζ = 1/2": [30, 30, 43, 43, 57, 57, 64, 64, 125, 125, 145, 145, 194, 194, 225, 225, 246, 246, 247, 247, 265, 265, 305, 305, 312, 312, 345, 345, 368, 368, 387, 387, 415, 415, 459, 459, 662, 662, 986, 986, 1014, 1014]}}, "density_of_states": {"bin_width_cm-1": 100, "percent_of_modes": [16, 17, 22, 19, 12, 0, 1, 1, 3, 5, 5], "percent_imaginary": 0.3}, "mean_frequency_cm-1": null, "zero_point_energy_meV_per_atom": null, "vibrational_entropy_J_per_K_mol_atoms": null, "isochoric_heat_capacity_J_per_K_mol_atoms": null}, "ground_state": {"method": "r²SCAN", "program": "our DFT code", "energy_above_hull_meV_per_atom": 14, "magnetic_order": "none"}, "notes_on_the_results": {"notes": ["There are imaginary modes at 2 of the 6 wavevectors that were calculated. The lowest calculated mode is 32i cm⁻¹ at q = (1/2, 1/2, 0). It has 57% of its kinetic energy on O, 31% on F and 10% on W. O moves furthest. So the crystal would distort at 0 K, unless zero-point motion prevents it. Heat can make such a structure stable, which harmonic phonons can't show.", "The sums over the modes don't count as values, since they need every mode to be real. With every imaginary mode, which is 0.3% of all, taken as a real one of the same size, the sums over the zone give a mean frequency of 339 cm⁻¹, a zero-point energy of 63.0 meV per atom, and at 298 K an entropy of 24.1 and a heat capacity of 19.6 J/(K·mol of atoms). The lowest gap in the spectrum runs from 517 to 662 cm⁻¹.", "The remaining notes are on the crystal's structure and ground state.", "The crystal's relaxation began in space group P2_1/m with 14 atoms in the primitive cell, and ended within 0.03 Å of the higher symmetry of space group Cmcm."]}, "run_times": {"this_property": ["Our DFT code, r²SCAN single point, 17 runs (14 atoms, 64 k-points): 10 to 22 s each on 4 vCPUs, summing to 4.4 min.", "Our DFT code, r²SCAN single point, 48 runs (28 atoms, 32 k-points): 5 to 19 s each on 16 vCPUs, summing to 8.7 min.", "Our DFT code, r²SCAN DFPT permittivity and Born charges with their ground state (14 atoms, 60 k-points, further k-points of its own for the field's response): 16 s on 16 vCPUs (AMD EPYC).", "phonopy, phonon spectrum and thermal properties from given force constants (14 atoms): 11 s on 4 vCPUs (Intel Xeon).", "phonopy, phonon density of states from given force constants (14 atoms): 4 s on 4 vCPUs (Intel Xeon).", "phonopy, phonon dispersion from given force constants (14 atoms): 1 s on 4 vCPUs (Intel Xeon).", "Together these used 2.7 vCPU-hours."]}}